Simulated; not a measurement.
{"formula": "C12H18", "space_group": "R-3", "property": "Bader charges", "method": {"name": "r²SCAN+rVV10, with Bader's analysis of the density", "program": "our DFT code", "known_error": "In our tests on over 100 crystals, our DFT code's and VASP's mean charges of an element differed by 0.01 e in the median, and by about 0.3 e at most, in perchlorates, where our DFT code's match a calculation with all the electrons."}, "notes": ["A Bader charge is not an oxidation state: in a salt it's usually smaller, and in an alloy it also counts how the atoms share the space.", "Our own script averages the atoms' charges, and gives any maximum of the density on a bond between two like atoms of a non-metal or metalloid to those atoms.", "The remaining notes are on the crystal's structure and ground state.", "A measured crystal that otherwise matches it is reported with a distortion to a lower symmetry, which the calculated one lacks.", "In a crystal of molecules, the gap in r²SCAN+rVV10 was typically 35 to 45% narrower than by G₀W₀ in our tests."], "values": {"mean_charges_e": {"C": -0.03, "H": 0.02}, "mean_basin_volumes_Å3": {"C": 9.6, "H": 6.3}}, "structure": {"cell": {"a": 8.665, "c": 10.514}, "sites": [["C", "18f", 0.0483, 0.4664, 0.3242], ["C", "18f", 0.0645, 0.8803, 0.001], ["H", "18f", 0.0365, 0.7417, 0.3921], ["H", "18f", 0.0454, 0.2217, 0.7514], ["H", "18f", 0.0745, 0.858, 0.6059]], "relaxed_in": "r²SCAN+rVV10", "starting_structure": "a measured one, of the deuterated compound, from the Crystallography Open Database"}, "ground_state": {"method": "r²SCAN+rVV10", "program": "our DFT code", "energy_above_hull_meV_per_atom": 65, "magnetic_order": "none"}, "notes_on_the_results": {"notes": ["The remaining notes are on the crystal's structure and ground state.", "The crystal's relaxation began in space group P-1 with 30 atoms in the primitive cell, and ended within 0.03 Å of the higher symmetry of space group R-3."]}, "run_times": {"this_property": ["Our DFT code, r²SCAN+rVV10 single point with Bader charges (30 atoms, 180 k-points): 17 s on 16 vCPUs (Intel Xeon)."]}}